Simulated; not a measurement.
{"formula": "TiPt9Al2", "space_group": "P4/mmm", "property": "plasma frequency and Fermi velocity", "method": {"name": "r²SCAN", "program": "The DFT code and BoltzTraP2 26.3.1", "known_error": "In our tests on 28 metals, its plasma frequencies missed the measured ones by 13% in the median and were mostly too high, most of all in the magnets Fe and FeSn, at 1.7 and 2.6 times the measured."}, "notes": ["BoltzTraP2 interpolated the bands from 300 irreducible k-points. The sums over the Fermi surface are at 300 K, without spin–orbit coupling. The plasma frequency is Drude's, unscreened. All electrons are taken to have one mean free path λ, which isn't calculated. Correlations that make electrons heavier are left out."], "values": {"plasma_frequency_eV": 3.74, "rms_fermi_velocity_1e5_m_per_s": 3.84, "resistivity_times_mean_free_path_1e-16_ohm_m2": 14.8, "lowest_plasma_frequency_eV": 3.72, "highest_plasma_frequency_eV": 3.79, "resistivity_times_mean_free_path_along_best_axis_1e-16_ohm_m2": 14.7, "resistivity_times_mean_free_path_along_worst_axis_1e-16_ohm_m2": 15.1}, "structure": {"cell": {"a": 3.902, "c": 11.681}, "sites": [["Ti", "1a", 0, 0, 0], ["Pt", "1c", 0.5, 0.5, 0], ["Pt", "2e", 0, 0.5, 0.5], ["Pt", "2h", 0.5, 0.5, 0.3333], ["Pt", "4i", 0, 0.5, 0.1658], ["Al", "2g", 0, 0, 0.3374]], "relaxed_in": "r²SCAN", "starting_structure": "a calculated one from the Alexandria database"}, "ground_state": {"method": "r²SCAN", "program": "dft", "energy_above_hull_meV_per_atom": 0, "magnetic_order": "none"}, "notes_on_the_results": {"notes": ["The plasma frequency is 3.72 eV in the ab plane and 3.79 along c, with a root mean square of 3.74. On their own k-mesh, these sums have 0.54 states per eV and atom at the Fermi level.", "The resistivity times λ is 14.7 × 10⁻¹⁶ Ω m² in the ab plane and 15.1 along c, with a harmonic mean of 14.8."]}, "run_times": {"this_property": ["r²SCAN single point with band energies (12 atoms, 256 k-points, bands at 56 k-points): 21 s on 4 vCPUs (AMD EPYC).", "r²SCAN single point with band energies, 4 runs (12 atoms, 256 k-points): from 9 s (bands at 126 k-points) to 17 s (bands at 320 k-points) on 16 vCPUs (AMD EPYC), summing to 57 s.", "BoltzTraP2, band interpolation and Boltzmann transport, 3 runs (12 atoms, 9 bands): from 3 s (56 irreducible k-points) to 5 s (300 irreducible k-points) on 4 vCPUs (AMD EPYC), summing to 12 s.", "Together these used 17 vCPU-minutes."]}}